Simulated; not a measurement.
{"formula": "CaPt3O6", "space_group": "Cmmm", "property": "lattice thermal conductivity", "of": {"temperature_K": 600}, "method": {"name": "the phonons' Boltzmann equation with three-phonon, four-phonon and isotope scattering, and wave-like tunnelling between branches, on forces from r²SCAN", "program": "The DFT code, phono3py 4.13 and FourPhonon 1.3, with our own scripts for the force constants", "known_error": "In our test of r²SCAN near 300 K on 44 crystals that are bonded in three dimensions, it lay typically 13% above single crystals' measured values and 50% above polycrystals', and one in ten was off by a factor of 2."}, "notes": ["The conductivity is a mean over directions, for the perfect lattice as it is at 0 K, whether or not that survives to this temperature.", "The force constants were fitted to the forces in 128 randomly displaced supercells, with Born charges found by perturbation theory with r²SCAN.", "The strongest bonds set the cubic forces' share, which says little of a loosely held atom.", "The carriers' medians are weighted by the heat that each mode carries, and that of the free path needn't be the product of the other two. These medians follow whichever modes still carry the heat, so more scattering can raise them.", "Branches are counted from the lowest at each wavevector.", "The phonons' mesh has 910 wavevectors, and a listed mode's share of the heat is that of all its equivalent wavevectors together. The modes nearest Γ also stand for the longer waves that the mesh misses, so their shares, and those of the lowest frequencies, depend on the mesh.", "Tunnelling between branches is in the conductivity, and is left out of the shares of the heat and of the medians.", "The grains' walls are taken to scatter every phonon. The values by axis within one grain include tunnelling.", "The crystal is taken as perfectly ordered, and any mixing of its elements on one kind of site, as in a solid solution, would usually lower the conductivity, and greatly if their masses differ widely.", "An element's sites are numbered in the order in which the structure lists them.", "Wavevectors q are in the reciprocal axes of the conventional cell.", "The values leave out spin–orbit coupling."], "caution": "The crystal's structure or ground state is in some doubt; see the notes after the results.", "values": {"conductivity_W_per_m_K": 19, "conductivity_by_axis_W_per_m_K": {"a": 18, "b": 15, "c": 22}, "isotopically_pure_conductivity_W_per_m_K": 19, "conductivity_in_100_nm_grains_W_per_m_K": 11, "conductivity_by_axis_within_one_100_nm_grain_W_per_m_K": {"a": 10, "b": 8.3, "c": 14}, "frequency_below_which_heat_is_carried_in_100_nm_grains_cm-1": {"50%": 101, "90%": 237}, "percent_of_heat_by_the_lowest_three_branches_in_100_nm_grains": 61, "lattice_thermal_diffusivity_mm2_per_s": 5.8, "isochoric_heat_capacity_MJ_per_m3_K": 3.2, "heat_carriers": {"median_free_path_nm": 68, "median_speed_km_per_s": 2.9, "median_lifetime_ps": 18, "percent_of_heat_capacity_that_carries_half_the_heat": 1.4}, "frequency_below_which_heat_is_carried_cm-1": {"50%": 75, "90%": 184}, "percent_of_heat_by_frequency_cm-1": {"0 to 50": 31, "50 to 100": 35, "100 to 150": 19, "150 to 200": 6, "200 to 250": 3, "250 to 300": 1, "over 300": 4}, "percent_of_heat_by_branch": {"1": 29, "2": 21, "3": 25, "4": 5, "5": 3, "6": 2, "7 to 30": 14}, "modes_that_carry_the_most_heat": [{"branch": 3, "at": "q = (0, 0, 1/13)", "equivalent_wavevectors": 2, "frequency_cm-1": 42, "speed_km_per_s": 5.1, "lifetime_ps": 100, "percent_of_heat": 2.4}, {"branch": 1, "at": "q = (1/7, 1/5, 1/13)", "equivalent_wavevectors": 8, "frequency_cm-1": 32, "speed_km_per_s": 2.8, "lifetime_ps": 100, "percent_of_heat": 1.9}, {"branch": 3, "at": "q = (0, 1/5, 0)", "equivalent_wavevectors": 2, "frequency_cm-1": 37, "speed_km_per_s": 5.7, "lifetime_ps": 86, "percent_of_heat": 1.9}, {"branch": 3, "at": "q = (1/7, 1/5, 1/13)", "equivalent_wavevectors": 8, "frequency_cm-1": 65, "speed_km_per_s": 5.3, "lifetime_ps": 28, "percent_of_heat": 1.9}, {"branch": 3, "at": "q = (1/7, 0, 1/13)", "equivalent_wavevectors": 4, "frequency_cm-1": 53, "speed_km_per_s": 5.0, "lifetime_ps": 50, "percent_of_heat": 1.8}, {"branch": 2, "at": "q = (0, 0, 1/13)", "equivalent_wavevectors": 2, "frequency_cm-1": 18, "speed_km_per_s": 2.3, "lifetime_ps": 350, "percent_of_heat": 1.7}, {"branch": 1, "at": "q = (1/7, 1/5, 0)", "equivalent_wavevectors": 4, "frequency_cm-1": 21, "speed_km_per_s": 2.4, "lifetime_ps": 240, "percent_of_heat": 1.6}, {"branch": 1, "at": "q = (1/7, 0, 0)", "equivalent_wavevectors": 2, "frequency_cm-1": 16, "speed_km_per_s": 2.4, "lifetime_ps": 380, "percent_of_heat": 1.5}], "heat_capacity_weighted_anharmonic_linewidth_percent_of_frequency": 1.3, "cubic_forces_at_classical_thermal_displacements_percent_of_harmonic": 18, "four_phonon_percent_of_heat_carrying_phonons_scattering": 9, "tunnelling_percent_of_conductivity": 2}, "structure": {"cell": {"a": 7.228, "b": 10.181, "c": 3.228}, "sites": [["Ca", "2a", 0, 0, 0], ["Pt", "2b", 0.5, 0, 0], ["Pt", "4f", 0.25, 0.25, 0.5], ["O", "4j", 0, 0.1625, 0.5], ["O", "8p", 0.2059, 0.3699, 0]], "relaxed_in": "r²SCAN", "starting_structure": "a calculated one, made by putting other elements into a structure from the Materials Project or the Crystallography Open Database and relaxing it with the learned potential PET-OMat"}, "ground_state": {"method": "r²SCAN", "program": "dft", "energy_above_hull_meV_per_atom": 0, "magnetic_order": "none"}, "notes_on_the_results": {"notes": ["The conductivity would be 11% higher without four-phonon scattering, and unchanged in the relaxation-time approximation.", "Our own correction for the longest sound waves, which phono3py's mesh samples poorly, gives 10% of the conductivity.", "By the fitted force constants, the lowest optical mode at Γ is 122 cm⁻¹, moving the atoms mostly along c, with 92% of its kinetic energy on Pt (92% on Pt2); and the lowest mode of the waves that double the cell, at q = (1/2, 1/2, 0), is 63 cm⁻¹, moving the atoms mostly along c, with 73% of its kinetic energy on Pt (73% on Pt2) and 17% on O. A mode can be low because its atoms are heavy, so these shares needn't show which atom is held most loosely.", "A separate calculation of its harmonic spectrum, by frozen waves, found no imaginary mode at its own wavevectors.", "The remaining notes are on the crystal's structure and ground state.", "In r²SCAN, a gap as narrow as this crystal's is often half the real one, or less."]}, "run_times": {"this_property": ["Drawing of randomly displaced supercells: 1 s on 4 vCPUs (AMD EPYC).", "r²SCAN single point, 132 runs: from 12 s (30 atoms, 48 k-points) to 45 s (50 atoms, 48 k-points) on 16 vCPUs (AMD EPYC), summing to 48 min.", "r²SCAN DFPT permittivity and Born charges with their ground state (10 atoms, 300 k-points, 684-point k-mesh for the density and further k-points of its own for the field's response): 53 s on 16 vCPUs (AMD EPYC).", "phono3py and FourPhonon, phonon Boltzmann transport with three-phonon scattering and randomly sampled four-phonon processes, after a fit of force constants to given forces (10 atoms, 910 three-phonon q-points): 3.1 min on 16 vCPUs (AMD EPYC).", "Together these used 14 vCPU-hours."]}}